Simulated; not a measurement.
{"formula": "Mn4Nb2O9", "space_group": "P-3c1", "property": "the electronic and static permittivities, Born charges and optical vibrations at Γ", "method": {"name": "the dielectric response, starting from the crystal as relaxed in HSE06+D3", "program": "our DFT code", "run_in": "HSE06+D3", "as_run": ["Our DFT code calculated the response to a field and the vibrations at Γ by perturbation theory in HSE06+D3, for the relaxed crystal, in its magnetic order. The force constants come from a coarser k-mesh than usual, on which soft polar vibrations come out too soft."], "by_quantity": ["birefringence: HSE06+D3, of the electrons alone, at long wavelengths; in size", "refractive index: HSE06+D3, of the electrons alone, at long wavelengths"], "in_general": "Perturbation theory gives the electronic permittivity and, except in most magnets, the Born charges. Where it can't take the ground state's functional, another stands in. Harmonic vibrations give the ions' part. Against measurements, r²SCAN's electronic permittivity was typically 5% off (HSE06's 2%), at worst 31% high or 66% low, and the top frequency 3%. Across 120 crystals, r²SCAN's static permittivity was typically 4% off below 20, and 21% above. Our DFT code gives the electrons' response and force constants. A repeat uses VASP. Our own scripts take slopes where runs give only forces or Berry phases, impose symmetry and sum rules, find the modes, and apply Gonze and Lee's formulas."}, "notes": ["Our DFT code calculated the response to a field and the vibrations at Γ by perturbation theory in HSE06+D3, for the relaxed crystal, in its magnetic order. The force constants come from a coarser k-mesh than usual, on which soft polar vibrations come out too soft."], "caution": "Some of these results are doubtful; see the notes after them.", "values": {"electronic_permittivity": 4.64, "static_permittivity": 17.4, "refractive_index": 2.155, "birefringence": 0.079, "lowest_optical_vibration_at_Γ_in_cm⁻¹": 70, "highest_vibration_at_Γ_without_the_longitudinal_shift_in_cm⁻¹": 796, "highest_vibration_at_Γ_with_the_longitudinal_shift_in_cm⁻¹": 796}, "structure": {"cell": {"a": 5.273, "c": 14.185}, "sites": [["Mn", "4d", "1/3", "2/3", 0.0186], ["Mn", "4d", "1/3", "2/3", 0.3021], ["Nb", "4c", 0, 0, 0.1424], ["O", "6f", 0.2781, 0, 0.25], ["O", "12g", 0.0267, 0.3359, 0.9139]], "relaxed_in": "HSE06+D3", "starting_structure": "a measured one from the Crystallography Open Database"}, "notes_on_the_results": {"notes": ["Electronic permittivity ε∞, with the ions held: 4.76 in the plane of a and b and 4.42 along c, with a mean of 4.64. Well below the gap and above the vibrations, the mean gives a refractive index of 2.155, and the birefringence is 0.079, with the lower index for a field along c.", "Born charges in e, as means over directions: Mn1 +2.72, Mn2 +2.39 (principal values +1.83, +2.67 and +2.67), Nb +5.79, O1 −2.42 (principal values −2.99, −2.67 and −1.60), O2 −2.42 (principal values −4.08, −1.79 and −1.39).", "Static permittivity, with the ions free and the cell held: 16.6 in the plane of a and b and 18.9 along c, with a mean of 17.4. Of the 12.7 that the ions add to the mean, 2.39 comes from the vibration at 241 cm⁻¹ (kinetic energy 56% O and 42% Mn), 2.04 from that at 272 cm⁻¹ (73% O and 25% Nb) and 1.33 from that at 218 cm⁻¹ (86% Mn and 14% O). The lowest vibration that adds 0.1 or more is at 70 cm⁻¹ (43% Mn, 36% Nb and 21% O), and adds 0.22. The polar vibrations' mean frequency, weighted by what each adds and taken over inverse squares, is 226 cm⁻¹.", "Optical vibrations at Γ, without the longitudinal shift, run from 70 to 796 cm⁻¹, and number 87. The lowest one's kinetic energy is 43% Mn, 36% Nb and 21% O, and the highest one's 95% O. With the field that a long polar wave brings, the polar vibrations reach 781 cm⁻¹ at most, so the highest frequency is still the 796 of one that isn't polar."], "on_the_method": {"caveats": ["D3's coefficients change steeply with this crystal's size, which may have given it a false cell, energy, modulus or magnetic order."]}}, "run_times": {"this_calculation": ["Our DFT code, HSE06+D3 DFPT Γ-point phonons with their ground state (30 atoms, 36 k-points, spin-polarised): 2.6 h on 32 vCPUs (Intel Xeon).", "Our DFT code, HSE06 single point (30 atoms, 36 k-points, spin-polarised): 1.7 min on 16 vCPUs (AMD EPYC).", "Our DFT code, HSE06 DFPT permittivity and Born charges with their ground state (30 atoms, 36 k-points, spin-polarised): 17 min on 32 vCPUs (Intel Xeon).", "Together these used 91 vCPU-hours."]}}